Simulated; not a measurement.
{"material": "rutile TiO₂ with 1 Hf for Ti in 16 formula units, stress-free", "wanted": "its energy against competing phases", "series": ["rutile TiO₂ with 1 M for Ti in 16 formula units, stress-free: M changes", "rutile TiO₂ with n times 1 Hf for Ti, in the lowest arrangement found, stress-free: the share changes", "rutile TiO₂ with n times 1 Hf for Ti, with its cations in a quasi-random order, stress-free: the share changes"], "method": "Plane-wave PAW DFT in VASP 6.6.1 (a patched build, r10), at 0 K and without spin, in a neutral periodic cell, Ti₁₅HfO₃₂. It has a cutoff of 600 eV, mostly the GW potentials, a correction for Pulay stress, and 8 k-points, moved a quarter of a step off Γ. The learned potential PET-MAD searched for distortions from 34 shaken starts, and PBEsol relaxed its lowest minimum. Each functional relaxed the atoms and the lattice itself, and went on downhill wherever a vibration at Γ was unstable, alone or with a strain, whose stiffness was taken from the learned potential. So only distortions with this cell's period were tried. Each other phase has its own search and relaxations, in a cell and on a k-mesh of its own. The α-PbO₂-type and brookite cells had no test of their vibrations in DFT. HSE06's energies are for the r²SCAN+rVV10 structures, as PBEsol's on a fine k-mesh plus the hybrid's change from it on a coarse one.", "definitions": "A formula unit is that of the undoped host, TiO₂, with its share of any added or missing atoms. Energies have no zero-point or thermal part, and no surfaces. A cell's framework is the bonds of the cations on Ti's sites, up to 1.3 times each one's mean length. The cell counts as its phase while it keeps most of the ideal framework's bonds, gains few others, and keeps roughly its shape, so it may be tilted, distorted, or rebuilt around a dopant. Coordinations are Hoppe's effective ones.", "known_errors": ["Against measurements, where the first method is judged by marks that were set beforehand.", "The enthalpy from undoped rutile to anatase, brookite and α-PbO₂-type TiO₂, in r²SCAN+rVV10, PBEsol, the LDA and HSE06: 3 changes are off by 169%, 287%, 240% and 305% of their mean size (mark 50%); the sign is right in 0, 0, 0 and 0 of 3 (mark 100%). That misses.", "Every method here puts undoped anatase, brookite and α-PbO₂-type TiO₂ below rutile, though all three are measured to lie above it.", "In four cases, finer k-meshes moved these energies by up to 1.5 meV per formula unit (6% of that difference), and HSE06's by up to 4 meV (1% of that one).", "A doped cell is one arrangement, and not an average over them. So the arrangement, and the cell's shape, can decide the sign of a change, and of a trend with the share.", "The learned potential slightly favours polar forms. Of the first 135 cells that were searched again from another seed, two ended lower, by 1 and 4 meV per formula unit. "], "the anatase phase's energy over the rutile one's, in meV per formula unit": {"r²SCAN+rVV10": -2.2, "PBEsol": -62.1, "LDA": -33.6, "HSE06": -93.7, "methods_agree_on_the_sign": "yes"}, "the α-PbO₂-type phase's energy over the rutile one's, in meV per formula unit": {"r²SCAN+rVV10": -33.6, "PBEsol": -29.3, "LDA": -35.8, "HSE06": -16.1, "methods_agree_on_the_sign": "yes"}, "the brookite phase's energy over the rutile one's, in meV per formula unit": {"r²SCAN+rVV10": -16.7, "PBEsol": -42.9, "LDA": -33.0, "HSE06": -44.6, "methods_agree_on_the_sign": "yes"}, "changes": {"from": "rutile TiO₂, stress-free", "the anatase phase's energy over the rutile one's, in meV per formula unit": {"r²SCAN+rVV10": 2.1, "PBEsol": 0.7, "LDA": 1.0, "HSE06": -2.4, "methods_agree_on_the_sign": "no"}, "the α-PbO₂-type phase's energy over the rutile one's, in meV per formula unit": {"r²SCAN+rVV10": -7.0, "PBEsol": -6.9, "LDA": -7.3, "HSE06": -9.9, "methods_agree_on_the_sign": "yes"}, "the brookite phase's energy over the rutile one's, in meV per formula unit": {"r²SCAN+rVV10": -1.0, "PBEsol": -1.6, "LDA": -1.6, "HSE06": -3.8, "methods_agree_on_the_sign": "too close to tell"}}, "each_phase_in_r²SCAN+rVV10": {"rutile": {"space_group": "Fmmm", "a_b_c_A": [4.599, 4.599, 2.969], "volume_per_formula_unit_A3": 31.39, "mean_bond_A_and_coordination": {"Ti": [1.957, 6.0], "Hf": [2.053, 6.0]}, "framework's_bonds": {"ideal": 96, "lost": 0, "new": 0}, "largest_shift_from_an_ideal_site_A": 0.11, "HSE06_gap_eV": 3.42}, "anatase": {"space_group": "P-4m2", "a_b_c_A": [3.788, 3.788, 9.601], "volume_per_formula_unit_A3": 34.44, "mean_bond_A_and_coordination": {"Ti": [1.947, 6.0], "Hf": [2.04, 5.9]}, "framework's_bonds": {"ideal": 96, "lost": 0, "new": 0}, "largest_shift_from_an_ideal_site_A": 0.1, "HSE06_gap_eV": 3.7}, "α-PbO₂-type": {"space_group": "C2", "a_b_c_A": [4.561, 5.512, 4.904], "volume_per_formula_unit_A3": 30.82, "mean_bond_A_and_coordination": {"Ti": [1.942, 5.5], "Hf": [2.056, 5.8]}, "framework's_bonds": {"ideal": 96, "lost": 0, "new": 0}, "largest_shift_from_an_ideal_site_A": 0.15, "HSE06_gap_eV": 4.29}, "brookite": {"space_group": "P1", "a_b_c_A": [9.211, 5.461, 5.147], "volume_per_formula_unit_A3": 32.36, "mean_bond_A_and_coordination": {"Ti": [1.944, 5.8], "Hf": [2.052, 5.9]}, "framework's_bonds": {"ideal": 96, "lost": 0, "new": 0}, "largest_shift_from_an_ideal_site_A": 0.16, "HSE06_gap_eV": 3.94}}, "run_times": ["a search with the learned potential PET-MAD, 4 runs (48 atoms): 101 to 218 s each on 16 vCPUs (AMD EPYC, Intel Xeon).", "PBEsol relaxation in VASP, 8 runs (48 atoms): 95 to 1,032 s each on 32 vCPUs (AMD EPYC, Intel Xeon).", "PBEsol forces on displaced atoms in VASP, 10 runs (48 atoms): 1,097 to 2,429 s each on 32 vCPUs (AMD EPYC, Intel Xeon).", "r²SCAN+rVV10 relaxation in VASP, 5 runs (48 atoms): 426 to 1,877 s each on 32 vCPUs (AMD EPYC, Intel Xeon).", "PBEsol permittivity and Born charges by perturbation theory in VASP, 3 runs (48 atoms): 2,123 to 3,664 s each on 32 vCPUs (AMD EPYC, Intel Xeon).", "r²SCAN+rVV10 forces on displaced atoms in VASP, 10 runs (48 atoms): 692 to 1,732 s each on 32 vCPUs (AMD EPYC, Intel Xeon).", "r²SCAN+rVV10 relaxation under constant forces in VASP, 3 runs (48 atoms): 1,667 to 2,516 s each on 32 vCPUs (AMD EPYC).", "r²SCAN+rVV10 levels on a fine mesh in VASP (48 atoms): 1,953 s on 32 vCPUs (AMD EPYC).", "PBEsol relaxation under constant forces in VASP, 2 runs (48 atoms): 957 to 1,274 s each on 32 vCPUs (AMD EPYC, Intel Xeon).", "PBEsol levels on a fine mesh in VASP, 5 runs (48 atoms): 511 to 1,054 s each on 32 vCPUs (AMD EPYC, Intel Xeon).", "LDA relaxation in VASP, 4 runs (48 atoms): 151 to 1,388 s each on 32 vCPUs (AMD EPYC, Intel Xeon).", "LDA forces on displaced atoms in VASP, 5 runs (48 atoms): 283 to 1,266 s each on 32 vCPUs (AMD EPYC, Intel Xeon).", "LDA permittivity and Born charges by perturbation theory in VASP (48 atoms): 3,210 s on 32 vCPUs (AMD EPYC).", "LDA relaxation under constant forces in VASP (48 atoms): 1,175 s on 32 vCPUs (AMD EPYC).", "LDA levels on a fine mesh in VASP (48 atoms): 1,008 s on 32 vCPUs (AMD EPYC).", "HSE06 single point in VASP, 4 runs (48 atoms): 2,025 to 2,847 s each on 32 vCPUs (AMD EPYC).", "dielectric-dependent hybrid single point in VASP (48 atoms): 2,983 s on 32 vCPUs (AMD EPYC)."]}